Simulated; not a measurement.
{"formula": "LaPtAgSn2", "space_group": "P4/nmm", "property": "relaxed structure and formation energy", "method": {"name": "r²SCAN", "program": "dft", "known_error": "On alloys and other crystals with few anions or none in our tests, it missed measured formation enthalpies by 0.05 eV per atom and volumes by 1.5% on average. Its competing phases and elements may have used any of our builds. Put on one zero, their energies agreed within 0.13 meV per atom in nine of ten, but about one magnetic run in fifty ended in another state."}, "notes": ["A learned potential took the relaxation's first steps, and DFT finished it. No distortion of lower symmetry was looked for, except any that an order of spins or orbitals brings, so the crystal may be unstable against one.", "The values with spin–orbit coupling rest on a further run, with no atom moved. All the others leave it out.", "The hull is built from a list of measured and predicted phases of these elements, in the same method. Most of those were relaxed by a learned potential and then loosely by DFT, which in a few left the potential's cell as it was.", "In our tests the cohesive energies of 22 transition metals missed by 0.4 eV per atom on average, and a compound carries its elements' errors in proportion.", "The states at the Fermi level are averaged over about 0.1 eV.", "A label such as Sn1 counts that element's sites, in the structure's order.", "The formation energy is relative to double hcp La, fcc Pt, fcc Ag and grey Sn.", "Our list of phases has no other structure of this formula, so none was compared.", "r²SCAN puts grey tin, the reference for Sn, about 0.1 eV per atom too far below white tin, the metal (against the real difference in Mehl et al., arXiv:2010.07168). So a metal's formation energy can be about 0.1 eV too high for each Sn atom, as our fit to measured intermetallics also finds, with a wide scatter. That changes its energy above the hull only where elemental Sn is a competing phase."], "values": {"formation_energy_eV_per_atom": -0.777, "energy_above_hull_meV_per_atom": 0, "cohesive_energy_eV_per_atom": 4.58, "band_gap_eV": 0.0, "states_at_fermi_level_per_eV_per_atom": 0.35, "unenhanced_sommerfeld_coefficient_mJ_per_K2_per_mol_of_atoms": 0.83, "density_g_per_cm3": 9.58, "volume_Å3_per_atom": 23.55, "magnetic_order": "none", "formation_energy_with_spin_orbit_eV_per_atom": -0.769, "band_gap_with_spin_orbit_eV": 0.0, "states_at_fermi_level_with_spin_orbit_per_eV_per_atom": 0.35, "dimensions_of_bonding": 3, "is_polar": false, "nearest_neighbours_Å": {"Pt–Sn": 2.62, "Ag–Sn": 2.79, "La–Sn": 3.49}, "neighbours": {"La": "8 Sn (4 at 3.49 and 4 at 3.57 Å), 4 Pt at 3.53 Å and 4 Ag at 3.65 Å", "Pt": "5 Sn (1 at 2.62 and 4 at 2.67 Å) and 4 La at 3.53 Å", "Ag": "4 Sn at 2.79 Å, 4 Ag at 3.25 Å and 4 La at 3.65 Å", "Sn1": "4 Pt at 2.67 Å, 4 Sn at 3.25 Å and 4 La at 3.57 Å [distorted cuboctahedron]", "Sn2": "1 Pt at 2.62 Å, 4 Ag at 2.79 Å and 4 La at 3.49 Å"}, "lowest_mixture_of_other_formulas": [{"formula": "La3Pt4Sn6", "space_group": "P2_1/m", "share_of_atoms": 0.65, "formation_energy_eV_per_atom": -0.992, "structure_is_by_analogy": true}, {"formula": "LaAg2Sn2", "space_group": "I4/mmm", "share_of_atoms": 0.25, "formation_energy_eV_per_atom": -0.475, "structure_is_by_analogy": true}, {"formula": "Ag", "share_of_atoms": 0.1}], "energy_above_that_mixture_meV_per_atom": -14}, "structure": {"origin_choice": 2, "cell": {"a": 4.599, "c": 11.136}, "sites": [["La", "2c", 0.25, 0.25, 0.2546], ["Pt", "2c", 0.25, 0.25, 0.6226], ["Ag", "2a", 0.75, 0.25, 0], ["Sn", "2b", 0.75, 0.25, 0.5], ["Sn", "2c", 0.25, 0.25, 0.858]], "relaxed_in": "r²SCAN", "before_relaxation": {"source": "a guess, made by putting other elements into another crystal's structure, and relaxing or resizing it with learned potentials", "space_group": "P4/nmm", "origin_choice": 2, "cell": {"a": 4.609, "c": 11.089}, "sites": [["La", "2c", 0.25, 0.25, 0.2546], ["Pt", "2c", 0.25, 0.25, 0.6221], ["Ag", "2a", 0.75, 0.25, 0], ["Sn", "2b", 0.75, 0.25, 0.5], ["Sn", "2c", 0.25, 0.25, 0.8577]]}}, "notes_on_the_results": {"notes": ["The relaxed crystal is itself among the listed phases, one built by analogy with a form of LaPtAuSn₂.", "No lower state came from starting with parallel or opposed spins."]}, "run_times": {"relaxation_and_ground_state": ["The learned potential PET-MAD, first guess at the structure, which DFT may not use (10 atoms): 15 s on 4 vCPUs (AMD EPYC).", "r²SCAN single point, 9 runs: from 9 s (10 atoms, 36 k-points, spin-polarised) to 29 s (20 atoms, 64 k-points, spin-polarised, light settings) on 4 vCPUs (AMD EPYC), summing to 2.6 min.", "r²SCAN single point, 2 runs (20 atoms, 64 k-points, spin-polarised, light settings): 15 to 25 s each on 16 vCPUs (AMD EPYC).", "r²SCAN relaxation (10 atoms, 192 k-points, 4 steps): 9 s on 16 vCPUs (AMD EPYC).", "r²SCAN single point with band energies (10 atoms, 196 k-points, bands at 93 k-points): 10 s on 16 vCPUs (AMD EPYC).", "r²SCAN single point with density of states (10 atoms, 147 k-points, 1,176-point k-mesh for the density of states): 8 s on 16 vCPUs (AMD EPYC).", "r²SCAN+SOC single point with density of states (10 atoms, 147 k-points, 1,176-point k-mesh for the density of states): 36 s on 16 vCPUs (AMD EPYC).", "Together these used 39 vCPU-minutes."]}}